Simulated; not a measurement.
{"formula": "Pa3N4Se", "space_group": "P4/mmm", "property": "plasma frequency and Fermi velocity", "method": {"name": "r²SCAN", "program": "The DFT code and BoltzTraP2 26.3.1", "known_error": "In our tests on 28 metals, its plasma frequencies missed the measured ones by 13% in the median and were mostly too high, most of all in the magnets Fe and FeSn, at 1.7 and 2.6 times the measured."}, "notes": ["BoltzTraP2 interpolated the bands from 385 irreducible k-points. The sums over the Fermi surface are at 300 K, without spin–orbit coupling. The plasma frequency is Drude's, unscreened. All electrons are taken to have one mean free path λ, which isn't calculated. Correlations that make electrons heavier are left out.", "In reality an actinide's 5f bands are much changed by spin–orbit coupling and by correlation, which are left out, so these figures are only a rough guide wherever those bands reach the Fermi level.", "These are the figures of the magnetic order that is given, and can change much with that order.", "The remaining notes are on the crystal's structure and ground state.", "Few compounds of Pa have been made, so a missing competing phase is likelier than usual.", "DFT can miss strong correlation in the 5f bands of protactinium, so the real states at the Fermi level may be quite different.", "r²SCAN can give a metal moments that are too large, or that the real one lacks, and can choose the wrong order."], "caution": "Some of these results are doubtful; see the notes after them.", "values": {"plasma_frequency_eV": 0.85, "rms_fermi_velocity_1e5_m_per_s": 1.69, "resistivity_times_mean_free_path_1e-16_ohm_m2": 123, "lowest_plasma_frequency_eV": 0.81, "highest_plasma_frequency_eV": 0.94, "resistivity_times_mean_free_path_along_best_axis_1e-16_ohm_m2": 92.6, "resistivity_times_mean_free_path_along_worst_axis_1e-16_ohm_m2": 148, "spin_polarisation_of_current_percent": 100}, "structure": {"cell": {"a": 3.867, "c": 8.751}, "sites": [["Pa", "1a", 0, 0, 0], ["Pa", "2h", 0.5, 0.5, 0.2845], ["N", "4i", 0, 0.5, 0.1595], ["Se", "1b", 0, 0, 0.5]], "relaxed_in": "r²SCAN", "starting_structure": "a calculated one from the Alexandria database"}, "ground_state": {"method": "r²SCAN", "program": "dft", "energy_above_hull_meV_per_atom": 0, "magnetic_order": "ferromagnetic"}, "notes_on_the_results": {"notes": ["The plasma frequency is 0.81 eV in the ab plane and 0.94 along c, with a root mean square of 0.85.", "The resistivity times λ is 148 × 10⁻¹⁶ Ω m² in the ab plane and 92.6 along c, with a harmonic mean of 123.", "The mean plasma frequency is 0.85 eV for the majority spin and 0.01 eV for the minority spin, which add in squares. In these sums the two spins have 0.16 and 0.00 states per eV and atom. With one relaxation time, the current's spin polarisation is 100%, in favour of the majority spin.", "In this method it has few carriers, whose number rests on a slight overlap of the bands, so these figures are only rough.", "The remaining notes are on the crystal's structure and ground state.", "The ground state's bands, in r²SCAN, touch or overlap only slightly, and that functional can close a real gap."]}, "run_times": {"this_property": ["r²SCAN single point with band energies, 5 runs (8 atoms, 800 k-points, spin-polarised): from 7 s (bands at 164 k-points) to 29 s (bands at 385 k-points) on 16 vCPUs, summing to 89 s.", "BoltzTraP2, band interpolation and Boltzmann transport, 3 runs (8 atoms, 6 bands): from 3 s (72 irreducible k-points) to 5 s (385 irreducible k-points) on 4 vCPUs (AMD EPYC), summing to 12 s.", "Together these used 25 vCPU-minutes."]}}